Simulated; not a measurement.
{"formula": "Ca3CrN3", "space_group": "Cmcm", "property": "band gap", "method": {"name": "HSE06, without phonons or spin–orbit coupling", "program": "dft", "known_error": "In our tests on 44 magnetic insulators of 3d metals, HSE06 missed the measured gap, mostly an edge of absorption, by 0.7 eV on average, and was usually too wide."}, "notes": ["HSE06 can open a false gap in a magnetic chalcogenide, pnictide or intermetallic compound of V, Cr, Fe, Co or Ni that is really a metal, or make a real gap far too wide: in one of our tests three times the measured one.", "Coordinates of k are in the reciprocal axes of the conventional cell.", "The remaining notes are on the crystal's structure and ground state.", "r²SCAN can choose the wrong magnetic order, or give one to a crystal that really has none."], "values": {"band_gap_eV": 1.64, "gap_type": "indirect", "valence_top_at": "Γ", "conduction_bottom_at": "zone-boundary point k = (0, 0, 0.5)", "least_direct_gap_eV": 1.71, "least_direct_gap_at": "Γ", "sizes_of_the_largest_moments_within_atomic_spheres_μB": {"Cr": 0.8}}, "structure": {"cell": {"a": 8.437, "b": 10.199, "c": 5.018}, "sites": [["Ca", "4c", 0, 0.1078, 0.25], ["Ca", "8g", 0.2157, 0.3828, 0.25], ["Cr", "4c", 0, 0.6951, 0.25], ["N", "4c", 0, 0.875, 0.25], ["N", "8g", 0.1914, 0.628, 0.25]], "relaxed_in": "r²SCAN", "starting_structure": "a measured one from the Crystallography Open Database"}, "ground_state": {"method": "r²SCAN", "program": "dft", "energy_above_hull_meV_per_atom": 0, "band_gap_eV": 0.45, "magnetic_order": "antiferromagnetic"}, "notes_on_the_results": {"notes": ["The remaining notes are on the crystal's structure and ground state.", "An estimate puts this formula's other structure higher. It rests on a stored DFT result in the DFT code's r²SCAN+rVV10, shifted by a fit to the scale of the DFT code's r²SCAN. Only the shift depends on a structure that a learned potential relaxed."]}, "run_times": {"this_property": ["HSE06 single point with band energies (14 atoms, 36 k-points, bands at 2 k-points, spin-polarised): 2.5 min on 16 vCPUs (AMD EPYC)."]}}